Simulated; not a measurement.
{"formula": "CrFe14Ir", "space_group": "Cmmm", "property": "Bader charges", "method": {"name": "r²SCAN, with Bader's analysis of the density", "program": "our DFT code", "known_error": "In our tests on over 100 crystals, our DFT code's and VASP's mean charges of an element differed by 0.01 e in the median, and by about 0.3 e at most, in perchlorates, where our DFT code's match a calculation with all the electrons."}, "notes": ["Sites are numbered by element in the order of the structure's list, and are given only where an element's atoms differ by 0.05 e or more.", "A Bader charge is not an oxidation state: in a salt it's usually smaller, and in an alloy it also counts how the atoms share the space.", "Our own script averages the atoms' charges, and gives any maximum of the density on a bond between two like atoms of a non-metal or metalloid to those atoms.", "Electrons between the atoms, as in an electride, count as an atom's unless the density has a maximum there.", "The values leave out spin–orbit coupling.", "The remaining notes are on the crystal's structure and ground state.", "r²SCAN puts the magnetic metals Cr, Fe and Co too low in energy beside many of their compounds, so one that has been made can seem unstable, most of all where that element is among its competing phases.", "The magnetic orders were compared without spin–orbit coupling, which is strong on Ir, and can change which is lowest.", "r²SCAN can give a metal moments that are too large, or that the real one lacks, and can choose the wrong order."], "values": {"mean_charges_e": {"Cr": 0.57, "Fe": 0.05, "Ir": -1.31}, "charges_of_unlike_sites_e": {"Fe1": -0.03, "Fe2": -0.02, "Fe3": 0.13, "Fe4": 0.04, "Fe5": 0.04, "Fe6": 0.07}, "mean_basin_volumes_Å3": {"Cr": 11.0, "Fe": 11.6, "Ir": 18.6}}, "structure": {"cell": {"a": 5.723, "b": 8.253, "c": 8.155}, "sites": [["Cr", "2a", 0, 0, 0], ["Fe", "2c", 0.5, 0, 0.5], ["Fe", "2d", 0, 0, 0.5], ["Fe", "4e", 0.25, 0.25, 0], ["Fe", "4f", 0.25, 0.25, 0.5], ["Fe", "8n", 0, 0.2498, 0.251], ["Fe", "8o", 0.2498, 0, 0.2574], ["Ir", "2b", 0.5, 0, 0]], "relaxed_in": "r²SCAN", "starting_structure": "a calculated one from the Alexandria database"}, "ground_state": {"method": "r²SCAN", "program": "our DFT code", "energy_above_hull_meV_per_atom": 14, "magnetic_order": "ferrimagnetic"}, "run_times": {"this_property": ["Our DFT code, r²SCAN single point with Bader charges (16 atoms, 1,024 k-points, spin-polarised): 5.0 min on 16 vCPUs (Intel Xeon)."]}}